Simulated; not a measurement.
{"material": "amorphous In₃₆Sn₃₅Si₂₉ oxide", "family": "amorphous oxide semiconductors", "design": {"base": "In", "second": "Sn", "second_percent": 35, "third": "Si", "third_percent": 29, "fourth": null, "fourth_percent": 0}, "nominal_atomic_percent": {"In": 12.77, "O": 64.54, "Si": 10.28, "Sn": 12.41}, "method": "One cell of this glass, which learned potentials quenched from the melt and DFT then relaxed. One cell's values scatter about the glass's. Springs kept the hot anions from pairing. So fast a quench leaves more disorder than a real glass has, and the composition may really crystallise or unmix. VASP then calculated the cells in r²SCAN+rVV10 at one k-point, without spin. A cell counts as relaxed if no force is over 0.15 eV/Å. A learned potential proposes how the ions follow a strain or a field, and directions in which it slides are pinned. That can leave one cell's modulus a fifth too high. The moduli are Voigt's averages, an upper bound. Neighbours are counted within 1.32 times the cation's usual distance to its three nearest anions, and their means are over the cations. The mean bond length averages each kind of bond's median. The formation energy is from the elements' crystals and molecules, whose runs had their own cutoff and k-meshes, with no correction. The electrons' responses are plain r²SCAN's. ε∞ is from our DFT code, by perturbation theory on a 3×3×3 mesh, with the cells as VASP had relaxed them. The ions' part of κ is VASP's, with Born charges from a finite field at one k-point. The spectrum is VASP's, of independent electrons on a 3×3×3 mesh, with the empty bands raised by HSE06's shift. Tauc's line is fitted where α is 30,000 to 200,000 per cm, and no gap is given where it ends well below the cells' lowest transitions. The index is at 633 nm, from our DFT code's ε∞, with that spectrum's dispersion.", "check_against_measurements": {"summary": "Against measurements on dense films and bulk glasses of oxides and oxynitrides, this method's mean error, and its root-mean-square error in a change, were: density 1% low and 5% (45 cases); Young's modulus 18% low and 21% (29 cases); index 1% high and 3% (34 cases); dielectric constant κ 3% low and 37% (76 cases); Tauc gap 13% low and 23% (31 cases, and 1 with no value). Over amorphous materials of all sorts, they were 1% high and 2% for 50 bond lengths, and 1% high and 13% for 53 coordination numbers. No formation energy or thermal conductivity was compared. Those cases had ε∞ from VASP's finite field at one k-point, so the index and κ with our DFT code's ε∞ haven't been compared with measurements.", "properties": {"density": {"bar": "met", "least_change_taken_as_resolved": "12%"}, "Young's modulus": {"bar": "missed, with an error in a change of 21% (23% among films), against a bar of 11% and 64% for predicting no change", "least_change_taken_as_resolved": "26%"}, "refractive index": {"bar": "missed, with an error in a change of 4.1% among films, against a bar of 3.5% and 19% for predicting no change", "least_change_taken_as_resolved": "7%"}, "dielectric constant κ": {"bar": "missed, with an error in a change of 37% (45% among films), against a bar of 15% and 90% for predicting no change", "least_change_taken_as_resolved": "57%"}, "mean bond length": {"bar": "missed, with an error in a change of 2.7% among films, against a bar of 2% and 22% for predicting no change", "least_change_taken_as_resolved": "4%"}, "mean coordination number": {"bar": "missed, with an error in a change of 13% (15% among films), against a bar of 10% and 69% for predicting no change", "least_change_taken_as_resolved": "17%"}}}, "atoms_in_the_cell": {"In": 14, "O": 65, "Si": 10, "Sn": 12}, "density_g_per_cm3": 5.448, "youngs_modulus_gpa": 90.154, "mean_coordination": 5.167, "mean_bond_length_angstrom": 2.001, "formation_energy_ev_per_atom": -2.09, "static_dielectric_constant": 11.627, "refractive_index": 1.935, "bulk_modulus_gpa": 79.978, "shear_modulus_gpa": 34.354, "electronic_dielectric_constant": 3.614, "hse06_gap_between_levels_at_gamma_ev": 2.814, "failures": [], "structure_from_the_learned_potential": {"cubic_cell_side_angstrom": 11.008, "positions_angstrom": {"In": [[2.24, 4.733, 9.833], [1.422, 1.248, 9.701], [10.754, 6.059, 7.0], [10.747, 10.67, 5.515], [10.191, 9.541, 8.676], [5.821, 5.893, 3.998], [9.725, 8.999, 1.627], [0.409, 5.534, 2.277], [6.128, 7.841, 1.09], [10.752, 3.337, 8.063], [4.534, 1.414, 2.897], [5.04, 3.633, 6.34], [2.94, 6.97, 1.275], [10.34, 2.486, 3.019]], "O": [[5.874, 1.913, 5.4], [5.142, 3.082, 10.978], [7.809, 6.177, 3.108], [6.83, 10.408, 5.089], [4.063, 8.669, 1.336], [2.797, 9.377, 9.62], [1.285, 6.415, 5.611], [9.408, 10.978, 7.116], [5.973, 8.002, 4.024], [0.478, 9.874, 1.646], [4.787, 0.779, 9.653], [3.623, 1.14, 7.114], [4.193, 5.212, 5.127], [6.729, 4.777, 5.641], [5.245, 3.268, 8.35], [5.782, 9.28, 10.514], [8.531, 3.267, 3.896], [2.21, 6.234, 3.114], [10.614, 0.186, 9.922], [0.1, 2.871, 10.132], [8.907, 1.356, 1.436], [7.676, 9.348, 1.631], [1.158, 9.492, 4.423], [4.918, 6.2, 1.908], [8.951, 4.751, 7.825], [9.875, 8.405, 10.638], [8.466, 2.226, 6.208], [4.046, 0.38, 4.536], [0.644, 1.584, 1.776], [0.787, 3.97, 3.641], [3.163, 6.724, 10.048], [2.691, 4.791, 0.806], [9.369, 6.152, 5.179], [10.07, 5.824, 10.078], [5.235, 9.757, 7.592], [6.652, 1.212, 2.886], [8.153, 3.657, 10.77], [9.884, 4.25, 1.773], [2.903, 7.587, 7.578], [1.093, 1.713, 7.603], [6.902, 0.82, 7.649], [9.521, 7.607, 7.681], [6.263, 4.05, 2.485], [9.574, 0.693, 4.134], [7.979, 9.243, 8.64], [2.352, 0.336, 0.345], [2.529, 10.988, 2.821], [1.077, 4.949, 8.231], [3.386, 9.396, 5.365], [0.839, 6.848, 0.675], [0.545, 9.397, 7.009], [7.17, 8.033, 6.367], [7.123, 6.701, 8.64], [9.041, 2.14, 8.622], [3.683, 3.24, 2.967], [2.71, 3.246, 5.946], [7.4, 6.15, 0.394], [7.626, 0.52, 10.33], [0.844, 7.692, 9.197], [5.108, 0.263, 1.261], [2.955, 2.728, 9.568], [10.609, 4.018, 6.095], [10.148, 7.248, 2.78], [1.668, 0.771, 5.283], [8.56, 8.554, 4.271]], "Si": [[8.439, 1.212, 7.466], [4.588, 2.435, 9.571], [2.289, 1.757, 6.483], [1.365, 0.177, 1.684], [8.983, 7.018, 3.881], [2.524, 7.882, 9.091], [7.044, 8.783, 4.934], [7.893, 7.838, 7.795], [10.883, 7.156, 10.414], [2.568, 10.533, 4.431]], "Sn": [[9.39, 1.833, 10.579], [7.688, 1.428, 4.507], [8.644, 4.271, 5.727], [5.124, 0.118, 6.212], [3.998, 10.176, 10.994], [1.919, 8.269, 6.014], [2.315, 4.797, 4.595], [7.958, 4.61, 1.66], [6.402, 10.457, 9.025], [4.513, 4.219, 1.456], [7.146, 0.254, 1.226], [8.179, 5.35, 9.62]]}}, "structure_relaxed_by_dft": {"cubic_cell_side_angstrom": 10.988, "positions_angstrom": {"In": [[2.156, 4.697, 9.866], [1.43, 1.225, 9.654], [10.756, 6.059, 6.971], [10.716, 10.599, 5.465], [10.163, 9.501, 8.633], [5.81, 5.91, 4.01], [9.725, 9.041, 1.617], [0.4, 5.54, 2.295], [6.131, 7.854, 1.201], [10.707, 3.33, 8.043], [4.522, 1.451, 2.936], [5.036, 3.661, 6.345], [2.928, 6.974, 1.273], [10.328, 2.49, 3.018]], "O": [[5.86, 1.945, 5.391], [5.123, 3.072, 10.988], [7.799, 6.184, 3.101], [6.84, 10.415, 5.076], [4.035, 8.678, 1.383], [2.802, 9.354, 9.615], [1.313, 6.352, 5.585], [9.398, 10.949, 7.087], [6.009, 8.032, 3.913], [0.536, 9.838, 1.619], [4.782, 0.775, 9.651], [3.608, 1.112, 7.136], [4.19, 5.248, 5.148], [6.72, 4.798, 5.637], [5.255, 3.264, 8.348], [5.773, 9.252, 10.535], [8.508, 3.281, 3.882], [2.217, 6.227, 3.11], [10.601, 0.165, 9.888], [0.114, 2.859, 10.112], [8.895, 1.328, 1.444], [7.672, 9.361, 1.664], [1.162, 9.458, 4.377], [4.901, 6.204, 1.923], [8.908, 4.721, 7.816], [9.848, 8.406, 10.618], [8.442, 2.232, 6.202], [4.05, 0.374, 4.556], [0.617, 1.584, 1.736], [0.792, 3.942, 3.622], [3.133, 6.692, 10.043], [2.672, 4.765, 0.834], [9.379, 6.15, 5.152], [10.018, 5.821, 10.057], [5.217, 9.73, 7.566], [6.636, 1.255, 2.88], [8.134, 3.627, 10.761], [9.865, 4.251, 1.774], [2.905, 7.566, 7.561], [1.082, 1.714, 7.582], [6.882, 0.805, 7.634], [9.476, 7.573, 7.645], [6.24, 4.039, 2.504], [9.562, 0.703, 4.124], [7.939, 9.209, 8.591], [2.363, 0.362, 0.334], [2.537, 0.031, 2.82], [1.058, 4.939, 8.226], [3.407, 9.31, 5.274], [0.835, 6.809, 0.659], [0.532, 9.315, 6.951], [7.125, 7.997, 6.307], [7.076, 6.664, 8.595], [9.018, 2.113, 8.618], [3.665, 3.299, 3.03], [2.733, 3.212, 5.919], [7.365, 6.134, 0.404], [7.611, 0.499, 10.316], [0.832, 7.682, 9.176], [5.082, 0.282, 1.292], [2.947, 2.726, 9.552], [10.586, 4.003, 6.071], [10.139, 7.262, 2.75], [1.667, 0.731, 5.285], [8.583, 8.568, 4.275]], "Si": [[8.424, 1.201, 7.447], [4.581, 2.433, 9.566], [2.287, 1.734, 6.472], [1.379, 0.196, 1.668], [8.985, 7.025, 3.862], [2.519, 7.857, 9.075], [7.048, 8.795, 4.892], [7.844, 7.802, 7.747], [10.845, 7.145, 10.394], [2.575, 10.493, 4.408]], "Sn": [[9.389, 1.806, 10.569], [7.679, 1.447, 4.496], [8.627, 4.28, 5.718], [5.144, 0.154, 6.226], [3.99, 10.158, 0.013], [1.946, 8.206, 5.962], [2.357, 4.737, 4.535], [7.934, 4.594, 1.667], [6.376, 10.415, 9.021], [4.498, 4.231, 1.47], [7.114, 0.27, 1.231], [8.134, 5.33, 9.606]]}}, "run_times": ["r²SCAN response to a field in our DFT code, 4 runs (96 to 101 atoms): 29 to 34 s each on one H100."]}